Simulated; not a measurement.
{"formula": "AgMnF4", "space_group": "I4_1md", "property": "effective masses", "method": {"name": "r²SCAN+U without spin–orbit coupling or phonons, as the bare bands' conductivity masses, averaged over each edge's carriers at 300 K", "program": "The DFT code and BoltzTraP2 26.3.1"}, "notes": ["A carrier's mass is the harmonic mean over directions.", "The distance to the next band is the least at one k-point, among the states within 0.1 eV of the edge.", "A density-of-states mass is that of one band with both spins which would hold as many carriers.", "The moments are held in their order, which a real crystal may have lost at 300 K. Another order, even of nearly the same energy, can halve or double a heavy mass.", "These masses can depend strongly on the U, and with the same U two codes differed by a quarter in one of our tests. Real carriers in such a crystal may hop as small polarons, which are left out.", "Coordinates of k are in the reciprocal axes of the conventional cell.", "The remaining notes are on the crystal's structure and ground state.", "In our tests on five chlorides and bromides, the gap in r²SCAN with a U was up to 1.5 eV too narrow. We have tested no fluoride, whose gap may be several eV too narrow.", "r²SCAN+U can choose the wrong magnetic order, or give one to a crystal that really has none."], "caution": "Some of these results are doubtful; see the notes after them.", "values": {"electron_mass_mₑ": 3.3, "electron_masses_by_direction_mₑ": {"in the ab plane": 2.9, "along c": 4.4}, "electron_density_of_states_mass_mₑ": 8.8, "effective_density_of_conduction_states_at_300_K_per_cm3": 6.5e+20, "conduction_bottom_at": "zone-boundary point k = (0.5, 0, 0.5)", "distance_to_the_next_conduction_band_of_its_spin_eV": 0.0, "distance_to_the_conduction_bottom_of_the_other_spin_eV": 1.8, "hole_mass_mₑ": 3.3, "hole_masses_by_direction_mₑ": {"in the ab plane": 2.9, "along c": 4.4}, "hole_density_of_states_mass_mₑ": 2.0, "effective_density_of_valence_states_at_300_K_per_cm3": 6.9e+19, "valence_top_at": "Γ", "distance_to_the_next_valence_band_of_its_spin_eV": 0.27, "distance_to_the_valence_top_of_the_other_spin_eV": 0.35}, "structure": {"cell": {"a": 7.031, "c": 6.934}, "sites": [["Ag", "4a", 0, 0, 0], ["Mn", "4a", 0, 0, 0.5019], ["F", "8b", 0, 0.317, 0.5524], ["F", "8b", 0, 0.3175, 0.9414]], "relaxed_in": "r²SCAN+U (U = 1.7 eV on Mn)", "starting_structure": "a calculated one from the Open Quantum Materials Database"}, "ground_state": {"method": "r²SCAN+U", "program": "dft", "energy_above_hull_meV_per_atom": 40, "magnetic_order": "ferromagnetic"}, "notes_on_the_results": {"notes": ["The gap of these bands, 1.08 eV, is well under HSE06's, 2.69, but HSE06 can overstate the gaps of such compounds, so either may be the nearer.", "The remaining notes are on the crystal's structure and ground state.", "The crystal lies 40 meV per atom above another structure of this formula, one from our own calculations in space group P2_1/c."], "on_the_method": {"known_error": "We have no test on magnets or on bands as narrow as its electrons' and holes', whose masses depend strongly on the functional and the U, and whose real carriers often hop as small polarons."}}, "run_times": {"this_property": ["r²SCAN+U single point with band energies, 6 runs (12 atoms, 256 k-points, spin-polarised): from 8 s (bands at 23 k-points) to 49 s (bands at 320 k-points) on 16 vCPUs (AMD EPYC), summing to 3.0 min.", "r²SCAN+U single point with band energies (12 atoms, 256 k-points, bands at 1 k-point, spin-polarised): 23 s on 4 vCPUs (AMD EPYC).", "BoltzTraP2, band interpolation and Boltzmann transport (12 atoms, 6 bands, 519 irreducible k-points): 15 s on 4 vCPUs (AMD EPYC).", "Together these used 50 vCPU-minutes."]}}